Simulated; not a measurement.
{"formula": "La5Ru3Al2", "space_group": "I2_13", "property": "surface energy and work function", "of": {"face": "(2 1 1)", "terminations": ["La, with 2 La at 0.44 Å beneath it as cut", "La, with LaAl at 0.24 Å beneath it as cut"]}, "method": {"name": "r²SCAN on a slab", "program": "dft", "known_error": "In our r²SCAN tests, work functions were 0.2 eV too low on average and up to 0.7 (37 faces of 16 crystals), and five elements' mean surface energies within 21% of measurement; compounds' are untested."}, "notes": ["The surface stress is rough: in our test on one face of a metal, it went from 0.8 to 1.9 N/m with the mesh and the thickness.", "The cut breaks 17.3 La–La (3.56 to 4.00 Å), 9.9 La–Al (3.23 to 3.39 Å), 9.1 La–Ru (2.80 to 3.40 Å) and 2.5 Ru–Al (2.63 Å) bonds per nm², for the two new faces together.", "The slab's two sides differ, so its energy and stress are their means, and any pair of numbers is in the order of the terminations.", "The slab is bare and stoichiometric. A learned potential (PET-OMat) chose its cut and starting positions, from which r²SCAN relaxed it, with its middle held. A reconstruction may have been missed, and no other thickness was tried."], "values": {"mean_surface_energy_J_per_m2": 0.98, "work_function_eV": [2.64, 2.83], "mean_tensile_surface_stress_averaged_over_directions_N_per_m": 0.9, "outer_atoms_move_out_from_slab_middle_A": [{"La": -0.02}, {"La": -0.07}]}, "structure": {"cell": {"a": 9.952}, "sites": [["La", "8a", 0.1049, 0.1049, 0.1049], ["La", "12b", 0.4405, 0, 0.25], ["Ru", "12b", 0.8655, 0, 0.25], ["Al", "8a", 0.2924, 0.2924, 0.2924]], "relaxed_in": "r²SCAN", "starting_structure": "a calculated one from the Materials Project", "slab": {"atoms": 60, "thickness_A": 12.2, "surface_cell": {"a": 8.62, "b": 14.07, "gamma": 90.0}}}, "ground_state": {"method": "r²SCAN", "program": "dft", "energy_above_hull_meV_per_atom": 0, "magnetic_order": "none"}, "notes_on_the_results": {"notes": ["Another cut of this face gives 0.98 J/m², as the mean of its two sides."]}, "run_times": {"this_property": ["The learned potential PET-OMat, first guess at the structure, which DFT may not use (20 atoms): 9 s on 4 vCPUs (AMD EPYC).", "The learned potential PET-OMat, screening and relaxations of candidate slabs, 4 runs (at most 112 atoms): from 58 s (1 face) to 3.5 min (9 faces) on 16 vCPUs, summing to 8.4 min.", "r²SCAN relaxation in a fixed cell, 6 runs (cell with vacuum): from 3.9 min (40 atoms, 25 k-points, 7 steps) to 10 min (60 atoms, 15 k-points, 12 steps) on 16 vCPUs (AMD EPYC), summing to 35 min.", "r²SCAN single point, 10 runs: from 2.4 min (40 atoms, 49 k-points, cell with vacuum) to 5.0 min (40 atoms, 240 k-points) on 16 vCPUs (AMD EPYC), summing to 36 min.", "Together these used 21 vCPU-hours.", "These runs were for 6 cuts of its faces together."]}}